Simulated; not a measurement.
{"formula": "Nd4GeO8", "space_group": "Pnma", "property": "relaxed structure and formation energy", "method": {"name": "r²SCAN", "program": "our DFT code", "known_error": "On compounds of trivalent lanthanides with 4f in the core in our tests, it missed measured volumes by 1.5% and five formation enthalpies by 0.1 eV per atom on average. Its competing phases and elements may have used any of our builds. Put on one zero, their energies agreed within 0.13 meV per atom in nine of ten, but about one magnetic run in fifty ended in another state."}, "notes": ["The hull is built from a list of measured and predicted phases of these elements, in the same method. Most of those were relaxed by a learned potential and then loosely by DFT, which in a few left the potential's cell as it was.", "A label such as Nd1 counts that element's sites, in the structure's order.", "The formation energy is relative to double hcp Nd, diamond Ge and O₂ molecules.", "Our list of phases has no other structure of this formula, so none was compared.", "Nd is calculated as trivalent, with its 4f electrons held in the core, so their moment and levels are left out. Its PAW file is pslibrary's, regenerated with an added f projector that was set by agreement with VASP.", "Holding 4f in the core leaves false steps in formation energy from one lanthanide to the next. In our tests against measurement, and relative to La₂O₃, the sesquioxides in plain r²SCAN are bound too weakly by 0.4 eV for each Pr, 0.25 for Nd and 0.1 for Sm, and too strongly by up to 0.1 for Tb to Er and 0.2 for Tm. Gd's and Lu's, with 4f in the valence, are 0.15 and 0.2 too weak on that scale. The steps are smaller in alloys. The energy above the hull mostly cancels these steps. A frozen 4f shell overstates the lanthanides' contraction. In our r²SCAN tests against measured cells, insulators' volumes were typically 2% too large with Pr or Nd and 1 to 2% too small with Dy to Tm, against 0.5% too large with Y, La or Lu.", "The gap in r²SCAN is usually too narrow, but the 4f levels that are left out, above all Pr's and Tb's, can really lie inside a wide gap, and make the real one narrower still."], "structure": {"cell": {"a": 18.045, "b": 7.49, "c": 5.763}, "sites": [["Nd", "4c", 0.014, 0.25, 0.0189], ["Nd", "4c", 0.2181, 0.25, 0.0432], ["Nd", "8d", 0.1029, 0.009, 0.5225], ["Ge", "4c", 0.3083, 0.25, 0.5103], ["O", "4c", 0.1162, 0.25, 0.2712], ["O", "4c", 0.1259, 0.25, 0.7786], ["O", "4c", 0.3382, 0.25, 0.8021], ["O", "4c", 0.3826, 0.25, 0.3072], ["O", "8d", 0.006, 0.5193, 0.2585], ["O", "8d", 0.2446, 0.5615, 0.9299]], "relaxed_in": "r²SCAN", "before_relaxation": {"source": "a measured one from the Crystallography Open Database", "space_group": "Pmc2_1", "cell": {"a": 7.475, "b": 5.727, "c": 17.927}, "sites": [["Nd", "2a", 0, 0.2075, 0], ["Nd", "2a", 0, 0.2349, 0.2057], ["Nd", "2b", 0.5, 0.2686, 0.232], ["Nd", "2b", 0.5, 0.2874, 0.4352], ["Nd", "4c", 0.2416, 0.2689, 0.6155], ["Nd", "4c", 0.261, 0.2259, 0.8219], ["Ge", "2a", 0, 0.2558, 0.4071], ["Ge", "2b", 0.5, 0.2419, 0.0248], ["O", "2a", 0, 0.0314, 0.6012], ["O", "2a", 0, 0.0399, 0.3394], ["O", "2a", 0, 0.4445, 0.8859], ["O", "2a", 0, 0.4591, 0.0915], ["O", "2b", 0.5, 0.0124, 0.3429], ["O", "2b", 0.5, 0.0454, 0.5622], ["O", "2b", 0.5, 0.437, 0.1049], ["O", "2b", 0.5, 0.4957, 0.8348], ["O", "4c", 0.1864, 0.1681, 0.4577], ["O", "4c", 0.2153, 0.4903, 0.719], ["O", "4c", 0.258, 0.0076, 0.7084], ["O", "4c", 0.3121, 0.3076, 0.969]]}}, "values": {"formation_energy_eV_per_atom": -3.3, "energy_above_hull_meV_per_atom": 0, "band_gap_eV": 4.18, "gap_is_direct": false, "least_direct_gap_eV": 4.21, "density_g_per_cm3": 6.63, "volume_Å3_per_atom": 14.98, "magnetic_order_without_4f_moments": "none", "dimensions_of_bonding": 3, "is_polar": false, "nearest_neighbours_Å": {"Ge–O": 1.77, "Nd–O": 2.26}, "neighbours": {"Nd1": "7 O at 2.35 to 2.57 Å", "Nd2": "7 O at 2.26 to 2.72 Å [1 more O at 3.34 Å]", "Nd3": "7 O at 2.33 to 2.83 Å [1 more O at 3.51 Å]", "Ge": "4 O (3 at 1.77 and 1 at 1.78 Å) [GeO₄ tetrahedron, angles 104 to 115°]", "O1": "4 Nd (1 at 2.26, 2 at 2.33 and 1 at 2.35 Å)", "O2 and O5": "4 Nd at 2.26 to 2.45 Å", "O3, O4 and O6": "1 Ge at 1.77 to 1.78 Å and 3 Nd at 2.47 to 2.83 Å"}, "shortest_distances_of_other_pairs_Å": {"Nd–Ge": 3.15, "Nd–Nd": 3.61}, "lowest_mixture_of_other_formulas": [{"formula": "Nd2GeO5", "space_group": "P2_1/c", "share_of_atoms": 0.615, "formation_energy_eV_per_atom": -3.074, "structure_is_from": "the Materials Project"}, {"formula": "Nd2O3", "space_group": "Ia-3", "share_of_atoms": 0.385, "formation_energy_eV_per_atom": -3.616, "structure_is_from": "the Materials Project"}], "energy_above_that_mixture_meV_per_atom": -18}, "measured": ["Measured at an unlisted temperature, in space group Pmc2_1: a = 7.475 Å, b = 5.727 Å and c = 17.927 Å (Doklady Akademii Nauk SSSR 241, 353, 1978; COD 1530406). The relaxed volume is 1.5% larger. The relaxed crystal is more symmetric than the measured one: its cell's shape differs by strains of up to 0.3%, and its atoms are displaced by up to 0.14 Å.", "Measured on Nd4GeO8 (Pmc21): volume 14.76 Å³/atom (diffraction)."], "notes_on_the_results": {"notes": ["DFT reaches this structure both by itself and after a learned potential has taken the relaxation's first steps. No distortion of lower symmetry was looked for, except any that an order of spins or orbitals brings, so the crystal may be unstable against one.", "The crystal's relaxation began in space group Pmc2_1 with 52 atoms in the primitive cell, and ended within 0.03 Å of the higher symmetry of space group Pnma.", "Through its 7 O, Nd1 shares edges with 9 Nd, and corners with 2 Nd and 1 Ge. Through its 7 O, Nd2 shares edges with 5 Nd and 1 Ge, and corners with 6 Nd and 3 Ge. Through its 7 O, Nd3 shares edges with 8 Nd, and corners with 2 Nd and 3 Ge. Through its 4 O, Ge shares an edge with 1 Nd, and corners with 10 Nd.", "The relaxed crystal is itself among the listed phases, one from the Materials Project, and the Materials Project or the COD lists a sample in its space group.", "No moments survive from a start with parallel spins.", "The band gap is indirect, from a point near k = (0, 0.34, 0) to Γ. At their nearest, the two edges' k-points lie 0.29 Å⁻¹ apart. The least direct gap lies at Γ. Here k is in the reciprocal axes of the conventional cell."]}, "run_times": {"relaxation_and_ground_state": ["The learned potential PET-OMat, first guess at the structure, which DFT may not use (52 atoms): 13 s on 4 vCPUs (Intel Xeon).", "Our DFT code, r²SCAN single point, 3 runs (52 atoms): from 28 s to 32 s (both of those: 12 k-points, spin-polarised) on 16 vCPUs (AMD EPYC), summing to 91 s.", "Our DFT code, r²SCAN relaxation, 2 runs (52 atoms, 12 k-points): 23 s (5 steps) and 45 s (10 steps) on 16 vCPUs (AMD EPYC).", "Our DFT code, r²SCAN single point with band energies, 3 runs (52 atoms, 12 k-points): from 14 s (bands at 6 k-points) to 40 s (bands at 33 k-points) on 16 vCPUs (AMD EPYC), summing to 78 s.", "Together these used 64 vCPU-minutes."]}}